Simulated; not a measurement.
{"step": "Si–O + H₂ → Si–H + H–O", "site": "one of the stack's own Si–O bonds", "place": "1.3 Å into the amorphous SiO₂ from interface 1, GaN(1-100) under SiO₂", "stack": "SiO₂ on GaN(1-100)", "series": ["the reactions of one bond (at Si183–O208, one of the stack's own Si–O bonds) in a stack of SiO₂ on GaN(1-100), by the reagent"], "model": "The clean cell has 269 atoms and is 12.7 × 10.4 Å in the plane. It repeats 13 Å of GaN and 12 Å of amorphous SiO₂, with no vacuum. In the plane the GaN has r²SCAN's lattice constant (a = 3.184 Å). The film is one small, fully bonded network of about 2.2 g/cm³, which stands in for the glass. Each face has seven Ga–O and seven N–Si bonds to the film. The cell is one of 48 networks that were annealed by switching bonds under a model of springs, with four H atoms on chosen sorts of site. The learned potential PET-MAD relaxed the lowest, and r²SCAN chose among eight for a low energy, a clean gap, a small field in the channel and a usual density. The cell was aged until 47 anneals and pushes with PET-MAD proposed nothing that r²SCAN put 0.01 eV lower. r²SCAN then relaxed its atoms and its period. A real interface has many local structures, and this is only one.", "method": "Plane-wave PAW DFT in our DFT code, with waves that fade out about a cutoff of 510 eV and end at 561, the one k-point (¼, ¼, ¼) and 0.01 eV of Gaussian smearing. A model of springs sketched routes for this step, with its possible partners and the sides from which they meet. PET-MAD and another learned potential followed those, and proposed 2 routes. The meta-GGA r²SCAN took a single point at each one's top, and relaxed the ends of each, with all atoms free in a fixed lattice. It ran a climbing-image nudged elastic band of five inner images on 1 of them. The screened hybrid HSE06 then relaxed that route's ends and band again. The values in the double range-separated hybrid HISS are single points on HSE06's structures. The values in r²SCAN+rVV10 and the GGA RPBE are single points on r²SCAN's structures. The periodic images of each stage's fitted dipole are removed by this study's own model of layered dielectrics. Every functional's start, top and end were solved with a search for lower electronic states. This is one step at one site of one model, and another mechanism can be lower. The energies have no vibrations, tunnelling or temperature.", "known_errors": "Against 10 measured activation energies of H₂'s reaction with dangling bonds and of the H's loss, with zero-point terms, HSE06 was 0.35 eV off on average (16% of their size). That missed our marks, but beat predicting no change between like cases. The others' mean misses were: HISS 0.36 eV (17%), r²SCAN 0.39 eV (18%). At the Si and Ge of a channel, its barriers counted from H₂ in the gas were on average 0.33 eV too low (21%), and its energies to free an H atom 0.48 eV too high (18%). Some of the measured barriers count from H₂ dissolved in the oxide, which could move that first error by 0.1 eV (6%) either way. Those are all in Si, SiGe, SiC or SiO₂, and no other material's, passivant's or step's energy was checked. In 162 cases drawn at random, a wider search from another seed found a top over 0.1 eV lower in r²SCAN for 11, by up to 1.05 eV (65% of its barrier). In 124 cases, VASP's r²SCAN barrier on the same structures differed by 0.01 eV on average (0.9%).", "conventions": "The reaction energy is the end's less the start's. Each is this route's own local minimum, with the reactants or the products side by side, and their lowest form can lie well under it. Atoms keep their numbers in the clean stack, but for added ones and the site's own H, which follow those, and z runs across the layers. Each near atom is given in one periodic image, so a bond may cross the cell's edge. An IAO charge is an atom's charge in our DFT code's intrinsic atomic orbitals.", "bonds_in_HSE06": {"broken": ["Si183–O208", "H270–H271"], "formed": ["Si183–H270", "O208–H271"]}, "barrier_eV": {"HSE06": 2.86, "HISS": 3.12, "r²SCAN": 2.9, "r²SCAN+rVV10": 2.88, "RPBE": 2.68}, "reverse_barrier_eV": {"HSE06": 1.41, "HISS": 1.55, "r²SCAN": 1.35, "r²SCAN+rVV10": 1.34, "RPBE": 1.27}, "reaction_energy_eV": {"HSE06": 1.45, "HISS": 1.57, "r²SCAN": 1.55, "r²SCAN+rVV10": 1.55, "RPBE": 1.41}, "eV over the neutral site alone and H₂ in the gas": {"start": {"HSE06": 0.26, "HISS": 0.19, "r²SCAN": 0.19, "r²SCAN+rVV10": 0.08, "RPBE": 0.53}, "top": {"HSE06": 3.12, "HISS": 3.31, "r²SCAN": 3.08, "r²SCAN+rVV10": 2.97, "RPBE": 3.21}, "end": {"HSE06": 1.71, "HISS": 1.76, "r²SCAN": 1.73, "r²SCAN+rVV10": 1.63, "RPBE": 1.94}}, "agreement_of_the_functionals": {"spread_of_the_barrier": "0.44 eV, or 15% of HSE06's barrier", "all_give_the_reaction_energy_one_sign": true}, "paths": {"HSE06": {"distance_along_it_angstrom": [0.0, 2.38, 4.14, 6.12, 8.05, 9.63, 11.36], "uncorrected_energy_eV": [0.0, 0.17, 2.86, 1.96, 1.48, 1.67, 1.46], "lengths_angstrom": {"Si183–O208": [1.63, 1.63, 1.91, 2.5, 2.88, 3.02, 2.84], "Si183–H270": [3.64, 2.92, 1.61, 1.45, 1.45, 1.45, 1.45], "O208–H271": [2.84, 2.27, 1.07, 0.96, 0.96, 0.96, 0.96], "H270–H271": [0.74, 0.74, 1.21, 2.66, 3.06, 2.38, 3.05]}}, "r²SCAN": {"distance_along_it_angstrom": [0.0, 2.31, 4.07, 6.05, 8.07, 9.51, 11.19], "uncorrected_energy_eV": [0.0, 0.17, 2.9, 2.02, 1.58, 1.76, 1.55], "lengths_angstrom": {"Si183–O208": [1.63, 1.63, 1.94, 2.5, 2.9, 3.02, 2.86], "Si183–H270": [3.6, 2.85, 1.6, 1.45, 1.45, 1.45, 1.45], "O208–H271": [2.83, 2.32, 1.07, 0.97, 0.96, 0.96, 0.97], "H270–H271": [0.74, 0.74, 1.21, 2.73, 3.07, 2.5, 3.06]}}}, "hydrogen's_vibrations_in_r²SCAN": {"moving_atoms_with_all_others_held": ["H270", "H271"], "harmonic_modes_per_cm": {"start": [73, 212, 279, 524, 603, 4453], "top": ["489i", 894, 1280, 1355, 1711, 2209], "end": [536, 891, 1032, 1064, 2410, 3520], "H₂ in the gas": [4437]}, "zero_point_energy_to_add_eV": {"barrier": {"H": 0.081, "D": 0.057}, "top_over_H₂_in_the_gas": {"H": 0.19, "D": 0.13}, "reverse_barrier": {"H": -0.124, "D": -0.088}, "reaction_energy": {"H": 0.205, "D": 0.145}}}, "rates": {"about": "Estimates as (kT/h) exp(−barrier/kT), with any zero-point term above, and with no entropy or tunnelling. They are for atoms that already lie as at that end, so the supply of a reactant isn't in them. A barrier under 0.15 eV has none, nor has a path with no top between its ends, or an end that is held or that lies over a dip. The isotope ratio is from the harmonic partition functions of the modes above. An error of 0.1 eV is a factor of 18 at 125 °C, and of 6 at 400 °C.", "forward at 125 °C": {"log10_per_second": {"HSE06": -24.3, "HISS": -27.6, "r²SCAN": -24.8, "r²SCAN+rVV10": -24.6, "RPBE": -22.0}, "spread_in_decades": 5.6, "rate_over_that_with_D_for_every_moving_H": 1.2}, "forward at 400 °C": {"log10_per_second": {"HSE06": -8.9, "HISS": -10.8, "r²SCAN": -9.2, "r²SCAN+rVV10": -9.0, "RPBE": -7.5}, "spread_in_decades": 3.3, "rate_over_that_with_D_for_every_moving_H": 1.6}, "reverse at 125 °C": {"log10_per_second": {"HSE06": -3.4, "HISS": -5.1, "r²SCAN": -2.6, "r²SCAN+rVV10": -2.5, "RPBE": -1.6}, "spread_in_decades": 3.5, "rate_over_that_with_D_for_every_moving_H": 3.4}, "reverse at 400 °C": {"log10_per_second": {"HSE06": 3.5, "HISS": 2.5, "r²SCAN": 4.0, "r²SCAN+rVV10": 4.0, "RPBE": 4.6}, "spread_in_decades": 2.1, "rate_over_that_with_D_for_every_moving_H": 2.3}}, "electrons_in_HSE06": {"gap of GaN, eV": 3.21, "start": {"iao_charges": {"H270": 0.0, "H271": 0.01, "Si183": 1.72, "O208": -0.9}}, "top": {"iao_charges": {"H270": -0.23, "H271": 0.35, "Si183": 1.53, "O208": -0.78}, "localised orbitals over the valence edge of GaN": [{"eV": 0.23, "spin": "both", "filling": 1.0, "largest_shares": {"H270": 0.32, "O200": 0.22, "O208": 0.11, "O212": 0.07}}]}, "end": {"iao_charges": {"H270": -0.22, "H271": 0.39, "Si183": 1.53, "O208": -0.84}}}, "ends_in_HSE06": {"start": [{"atom": "H270", "bonds_angstrom": {"H271": 0.741}}, {"atom": "H271", "bonds_angstrom": {"H270": 0.741}}, {"atom": "Si183", "bonds_angstrom": {"O200": 1.596, "O212": 1.607, "O208": 1.629, "N148": 1.801}, "bond_angles_degrees": [99.1, 103.2, 108.2, 115.1, 115.3, 116.4]}, {"atom": "O208", "bonds_angstrom": {"Si189": 1.604, "Si183": 1.629}, "bond_angles_degrees": [131.6]}], "end": [{"atom": "H270", "bonds_angstrom": {"Si183": 1.45}}, {"atom": "H271", "bonds_angstrom": {"O208": 0.965}}, {"atom": "Si183", "bonds_angstrom": {"H270": 1.45, "O200": 1.599, "O212": 1.604, "N148": 1.789}, "bond_angles_degrees": [99.2, 100.2, 107.8, 114.4, 115.1, 117.8]}, {"atom": "O208", "bonds_angstrom": {"H271": 0.965, "Si189": 1.607}, "bond_angles_degrees": [115.2]}]}, "near_atoms_in_HSE06_angstrom": {"start": {"H271": [-1.87, 0.51, 1.03], "O208": [-0.05, -0.56, -0.86], "H270": [-1.25, 0.87, 0.87], "Si183": [1.49, -0.22, -1.26], "Si189": [-1.45, -0.12, -1.52], "O212": [2.23, -0.91, -0.01], "O239": [-1.5, 1.47, -1.59], "O228": [0.82, -1.01, 2.41], "Si185": [2.17, -0.71, 1.6], "O200": [1.84, 1.32, -1.5], "O211": [-1.08, -2.4, 1.51], "O252": [-2.84, -0.71, -0.91], "N148": [1.83, -0.97, -2.87], "Si194": [-0.56, -1.71, 2.87], "O241": [0.05, 3.12, 1.64], "N160": [-1.35, -0.88, -3.13], "O227": [-1.23, -3.24, -1.16], "O245": [-1.7, -0.69, 3.38], "Si167": [-1.34, -3.55, 0.41], "O216": [-1.66, 1.87, 3.22], "Ga143": [0.29, -0.29, -3.99], "Ga157": [-1.34, 2.29, -3.18], "Si166": [-1.33, 3.23, 2.49], "Ga145": [1.86, 2.25, -3.07], "N144": [0.28, 1.66, -4.04], "O249": [-2.48, 3.6, 1.48], "Si176": [-2.12, 0.66, 4.15], "Ga131": [3.48, -0.28, -3.75]}, "top, those over 0.1 Å from the start": {"H271": [0.0, 0.0, 0.0], "O208": [-0.22, -0.73, -0.76], "H270": [0.84, 0.86, 0.13], "Si183": [1.52, 0.0, -1.05], "Si189": [-1.54, -0.17, -1.55], "O212": [2.24, -1.02, 0.0], "O200": [2.17, 1.37, -1.6], "N148": [1.76, -0.9, -2.76], "O216": [-1.65, 1.76, 3.07], "Ga131": [3.41, -0.23, -3.68]}, "end, those over 0.1 Å from the start": {"H271": [-1.13, -1.08, 0.61], "O208": [-0.75, -0.4, 0.04], "H270": [0.31, 0.45, -1.61], "Si183": [1.67, 0.02, -1.39], "Si189": [-1.6, -0.05, -1.28], "O212": [1.91, -0.82, -0.04], "O239": [-1.64, 1.53, -1.5], "O228": [0.7, -0.98, 2.49], "Si185": [1.99, -0.66, 1.58], "O200": [2.44, 1.41, -1.55], "O211": [-1.12, -2.49, 1.61], "O252": [-3.05, -0.69, -0.87], "Si194": [-0.6, -1.78, 2.98], "N160": [-1.32, -0.84, -2.91], "O227": [-1.12, -3.21, -1.08], "O245": [-1.81, -0.83, 3.47], "Si167": [-1.25, -3.64, 0.46], "O216": [-1.6, 1.66, 3.05], "Ga143": [0.29, -0.25, -3.88], "Si166": [-1.32, 3.09, 2.43], "Ga145": [1.98, 2.32, -3.1], "N144": [0.32, 1.7, -3.95], "O249": [-2.47, 3.46, 1.4]}}, "run_times": ["r²SCAN relaxation in our DFT code (269 atoms): 61 s on 16 vCPUs (AMD EPYC).", "r²SCAN single point with a search for lower states in our DFT code, 4 runs (269 to 271 atoms): 144 to 321 s each on 16 vCPUs (AMD EPYC, Intel Xeon).", "sketches of the reaction's routes from a model of springs: 4 s on 2 vCPUs (AMD EPYC).", "searches for saddles and their ends with a learned potential, and not DFT (271 atoms): 31 s on one shared H100.", "r²SCAN single point in our DFT code, 2 runs (271 atoms): 105 to 137 s each on 16 vCPUs (AMD EPYC 9755, Intel Xeon).", "r²SCAN relaxation of a reaction's end in our DFT code, 4 runs (271 atoms): 146 to 313 s each on 16 vCPUs (Intel Xeon).", "search of the reaction's routes with the learned potential PET-MAD (271 atoms): 739 s on 16 vCPUs (Intel Xeon).", "r²SCAN elastic band in our DFT code (271 atoms): 2,291 s on 16 vCPUs (Intel Xeon 6975P-C).", "HSE06 relaxation in our DFT code (269 atoms): 459 s on 16 vCPUs (AMD EPYC).", "HSE06 single point with a search for lower states in our DFT code (269 atoms): 43 s on one H200.", "HSE06 relaxation of a reaction's end in our DFT code (271 atoms): 690 s on 16 vCPUs (AMD EPYC).", "HSE06 relaxation of a reaction's end in our DFT code (271 atoms): 17 s on one H100.", "HSE06 elastic band in our DFT code (271 atoms): 4,674 s on 32 vCPUs (AMD EPYC).", "HSE06 single point with a search for lower states in our DFT code, 3 runs (271 atoms): 41 to 42 s each on one H100.", "HISS single point with a search for lower states in our DFT code, 3 runs (271 atoms): 57 s each on one H100.", "HISS single point with a search for lower states in our DFT code (269 atoms): 66 s on one H200.", "RPBE single point with a search for lower states in our DFT code, 4 runs (269 to 271 atoms): 110 to 196 s each on 16 vCPUs (AMD EPYC, Intel Xeon).", "r²SCAN+rVV10 single point with a search for lower states in our DFT code, 4 runs (269 to 271 atoms): 142 to 260 s each on 16 vCPUs (AMD EPYC, Intel Xeon).", "r²SCAN displacements of hydrogen in our DFT code, 3 runs (271 atoms): 440 to 893 s each on 16 vCPUs (AMD EPYC, AMD EPYC 9755, Intel Xeon)."]}